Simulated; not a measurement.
{"formula": "C18H28CoN6O12", "space_group": "P-1", "property": "refractive index and optical absorption", "method": {"name": "r²SCAN+rVV10 by independent particles, moved to HSE06's gap, without excitons, local fields, phonons or spin–orbit coupling", "program": "dft", "known_error": "We have no test on magnets, and in our tests on 54 other crystals with direct gaps over 1.2 eV, it missed the refractive index measured below the gap by 3% on average."}, "notes": ["In a magnet one shift for all transitions is crude, and those within an ion's own shell, which colour many such crystals, are missing.", "The onsets share the error of HSE06's gap. In our tests on 44 magnetic insulators of 3d metals, HSE06 missed the measured gap, mostly an edge of absorption, by 0.7 eV on average, and was usually too wide.", "Coordinates of k are in the reciprocal axes of the conventional cell.", "The remaining notes are on the crystal's structure and ground state.", "Without a U, the gap in r²SCAN+rVV10 of a compound with moments on an open d shell can be several times too narrow.", "r²SCAN+rVV10 can choose the wrong magnetic order, or give one to a crystal that really has none."], "caution": "Some of these results are doubtful; see the notes after them.", "values": {"refractive_index_at_long_wavelengths": 1.63, "electronic_permittivity": 2.67, "refractive_index_at_589_nm": 1.66, "refractive_index_at_589_nm_by_polarisation": {"at 30° from a": 1.49, "at 35° from c": 1.67, "at 23° from b": 1.79}, "birefringence_at_long_wavelengths": 0.277, "birefringence_at_589_nm": 0.302, "abbe_number": 38, "onset_of_direct_absorption_at_1_per_μm_eV": 3.86, "onset_above_band_gap_eV": 0.09, "onset_of_direct_absorption_at_10_per_μm_eV": 5.48, "direct_absorption_at_589_nm_per_μm": 0, "efficiency_of_an_ideal_solar_cell_0.5_μm_thick_by_direct_absorption_percent": 0.1}, "structure": {"cell": {"a": 7.007, "b": 9.211, "c": 10.524, "alpha": 66.52, "beta": 85.45, "gamma": 67.75}, "sites": [["N", "2i", 0.0935, 0.739, 0.0578], ["N", "2i", 0.1768, 0.4622, 0.1254], ["N", "2i", 0.3465, 0.8835, 0.4177], ["H", "2i", 0.0286, 0.9475, 0.4023], ["H", "2i", 0.1126, 0.2803, 0.7219], ["H", "2i", 0.1038, 0.5364, 0.3765], ["H", "2i", 0.1037, 0.4898, 0.6841], ["H", "2i", 0.1689, 0.7543, 0.5447], ["H", "2i", 0.18, 0.7638, 0.3707], ["H", "2i", 0.184, 0.3372, 0.1893], ["H", "2i", 0.2983, 0.0699, 0.0694], ["H", "2i", 0.3328, 0.1994, 0.5578], ["H", "2i", 0.3992, 0.8838, 0.0753], ["H", "2i", 0.3795, 0.6129, 0.7744], ["H", "2i", 0.4258, 0.3369, 0.5916], ["H", "2i", 0.4435, 0.3278, 0.4247], ["H", "2i", 0.4755, 0.0629, 0.3353], ["Co", "1a", 0, 0, 0], ["C", "2i", 0.0132, 0.4096, 0.7099], ["C", "2i", 0.0846, 0.5981, 0.1591], ["C", "2i", 0.17, 0.8338, 0.4355], ["C", "2i", 0.1946, 0.691, 0.9564], ["C", "2i", 0.2328, 0.8222, 0.8328], ["C", "2i", 0.2483, 0.5171, 0.9969], ["C", "2i", 0.3281, 0.0445, 0.3469], ["C", "2i", 0.3575, 0.4043, 0.9266], ["C", "2i", 0.452, 0.2532, 0.5363], ["O", "2i", 0.1661, 0.9712, 0.8286], ["O", "2i", 0.1606, 0.1672, 0.2968], ["O", "2i", 0.2752, 0.9642, 0.0965], ["O", "2i", 0.3335, 0.7772, 0.7399], ["O", "2i", 0.3909, 0.2494, 0.9818], ["O", "2i", 0.4178, 0.4738, 0.805]], "relaxed_in": "r²SCAN+rVV10", "starting_structure": "a measured one from the Crystallography Open Database"}, "ground_state": {"method": "r²SCAN+rVV10", "program": "dft", "energy_above_hull_meV_per_atom": 138, "magnetic_order": "ferromagnetic", "kind_of_order_is_decided_in_this_method": false}, "notes_on_the_results": {"notes": ["Every transition is moved up by 1.89 eV, which makes the least direct gap 3.86 eV, as in HSE06. The band gap in HSE06 is 3.77 eV, and without a phonon or the flip of a spin nothing is absorbed between the two.", "The transition across r²SCAN+rVV10's least direct gap, at the zone-boundary point k = (0, 0.5, 0), is forbidden or nearly so: its Kane energy 2|p|²/m is under 0.01 eV. The first transition at that point whose mean Kane energy is 1 eV or more lies 1.91 eV higher.", "Some polarisation reaches 1 per μm at 3.86 eV, but from 4.30 to 5.26 eV none does, and only at 5.51 eV do they all. The first polarisation lies at 38° from b and the last at 34° from a, 84° apart. In between, the strongest absorption falls back to 0.01 per μm, at 5.22 eV.", "Up to 11 eV, the mean ε₂, smoothed by 0.1 eV, has peaks of 1.9 at 5.7 eV, 3.8 at 7.4 eV, 0.96 at 9.3 eV and 1.4 at 10.3 eV.", "A weaker band lies below the main absorption, and the onset at 1 per μm may be either's.", "The remaining notes are on the crystal's structure and ground state.", "Its volume ends 5% smaller than in the measured structure from which it began. The calculation leaves out thermal and zero-point expansion.", "The magnetic order is undecided, since the lowest states are too close to rank with confidence. The spins lie 7.0 Å or more apart and hardly couple, so they would be paramagnetic at all but the lowest temperatures."]}, "run_times": {"this_property": ["HSE06 single point with band energies (65 atoms, 18 k-points, bands at 7 k-points, spin-polarised): 80 s on 32 vCPUs (Intel Xeon).", "r²SCAN+rVV10 single point with independent-particle optics (65 atoms, 72 k-points, 263 bands, k·p interpolation between the k-points, spin-polarised): 2.6 min on 16 vCPUs (AMD EPYC).", "r²SCAN+rVV10 single point with independent-particle optics (65 atoms, 72 k-points, 1 k-point for the optics, 87 empty bands, spin-polarised): 2.3 min on 16 vCPUs (AMD EPYC).", "Together these used 2.0 vCPU-hours."]}}